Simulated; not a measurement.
{"material": "amorphous Zr₅₈Pb₃₇Ba₅ oxide", "family": "optical oxide films and glasses", "design": {"base": "Zr", "second": "Ba", "second_percent": 5, "third": "Pb", "third_percent": 37, "fourth": null, "fourth_percent": 0}, "nominal_atomic_percent": {"Ba": 1.94, "O": 61.24, "Pb": 14.34, "Zr": 22.48}, "method": "One cell of this glass, which learned potentials quenched from the melt and DFT then relaxed. One cell's values scatter about the glass's. Springs kept the hot anions from pairing. So fast a quench leaves more disorder than a real glass has, and the composition may really crystallise or unmix. VASP then calculated the cells in r²SCAN+rVV10 at one k-point, without spin. A cell counts as relaxed if no force is over 0.15 eV/Å. A learned potential proposes how the ions follow a strain or a field, and directions in which it slides are pinned. That can leave one cell's modulus a fifth too high. The moduli are Voigt's averages, an upper bound. Neighbours are counted within 1.32 times the cation's usual distance to its three nearest anions, and their means are over the cations. The mean bond length averages each kind of bond's median. The formation energy is from the elements' crystals and molecules, whose runs had their own cutoff and k-meshes, with no correction. The electrons' responses are plain r²SCAN's. The spectrum is of independent electrons on a finer mesh, with the empty bands raised by HSE06's shift. Tauc's line is fitted where α is 30,000 to 200,000 per cm, and no gap is given where it ends well below the cells' lowest transitions. The index is at 633 nm, from ε∞ in a finite field, with that spectrum's dispersion.", "check_against_measurements": {"summary": "Against measurements on dense films and bulk glasses of oxides and oxynitrides, this method's mean error, and its root-mean-square error in a change, were: density 1% low and 5% (45 cases); Young's modulus 18% low and 21% (29 cases); index 1% high and 3% (34 cases); dielectric constant κ 3% low and 37% (76 cases); Tauc gap 13% low and 23% (31 cases, and 1 with no value). Over amorphous materials of all sorts, they were 1% high and 2% for 50 bond lengths, and 1% high and 13% for 53 coordination numbers. No formation energy or thermal conductivity was compared.", "properties": {"density": {"bar": "met", "least_change_taken_as_resolved": "12%"}, "Young's modulus": {"bar": "missed, with an error in a change of 21% (23% among films), against a bar of 11% and 64% for predicting no change", "least_change_taken_as_resolved": "26%"}, "refractive index": {"bar": "missed, with an error in a change of 4.1% among films, against a bar of 3.5% and 19% for predicting no change", "least_change_taken_as_resolved": "7%"}, "dielectric constant κ": {"bar": "missed, with an error in a change of 37% (45% among films), against a bar of 15% and 90% for predicting no change", "least_change_taken_as_resolved": "57%"}, "Tauc gap": {"bar": "missed, with an error in a change of 23%, against a bar of 9% and 39% for predicting no change", "least_change_taken_as_resolved": "26%"}, "mean bond length": {"bar": "missed, with an error in a change of 2.7% among films, against a bar of 2% and 22% for predicting no change", "least_change_taken_as_resolved": "4%"}, "mean coordination number": {"bar": "missed, with an error in a change of 13% (15% among films), against a bar of 10% and 69% for predicting no change", "least_change_taken_as_resolved": "17%"}}}, "known_limit": "In the comparison with measurements, five of nine films with much La or Zr had a calculated κ of 1.6 to 1.8 times the measured one, though two of LaLuO₃ had a third too little. So a rise in κ that comes from adding either may not be real.", "atoms_in_the_cell": {"Ba": 2, "O": 60, "Pb": 14, "Zr": 22}, "density_g_per_cm3": 6.615, "youngs_modulus_gpa": 63.947, "mean_coordination": 5.632, "mean_bond_length_angstrom": 2.255, "formation_energy_ev_per_atom": -2.918, "static_dielectric_constant": 22.768, "refractive_index": 2.258, "tauc_gap_ev": 3.409, "bulk_modulus_gpa": 71.488, "shear_modulus_gpa": 23.668, "electronic_dielectric_constant": 4.833, "hse06_gap_between_levels_at_gamma_ev": 3.852, "failures": [], "structure_from_the_learned_potential": {"cubic_cell_side_angstrom": 11.576, "positions_angstrom": {"Ba": [[2.725, 6.561, 0.54], [5.087, 10.577, 0.795]], "O": [[1.415, 2.952, 4.486], [5.768, 7.685, 7.637], [8.48, 10.953, 10.658], [0.049, 3.218, 8.129], [9.3, 1.151, 3.343], [5.01, 10.19, 6.513], [4.371, 1.892, 6.854], [4.892, 4.845, 4.873], [4.541, 8.015, 4.86], [0.635, 9.328, 2.499], [11.411, 5.264, 10.853], [7.535, 8.675, 9.399], [1.76, 5.936, 4.946], [8.748, 4.668, 7.281], [2.91, 1.462, 0.918], [10.513, 2.198, 5.979], [2.824, 4.9, 2.512], [6.77, 0.168, 8.279], [2.996, 7.152, 7.061], [0.108, 6.245, 2.374], [7.041, 11.037, 4.604], [7.13, 0.403, 1.711], [4.769, 4.783, 7.54], [6.257, 5.613, 9.678], [0.019, 11.468, 0.725], [3.305, 10.853, 3.03], [8.118, 9.379, 1.256], [10.461, 8.23, 0.795], [10.77, 9.934, 10.321], [1.857, 1.114, 7.1], [6.493, 9.138, 3.104], [1.242, 7.956, 10.58], [3.652, 2.848, 9.776], [4.36, 4.563, 0.039], [5.31, 7.892, 0.663], [5.127, 9.521, 9.857], [7.686, 9.494, 6.675], [11.339, 3.348, 2.339], [4.017, 6.96, 9.904], [9.05, 1.949, 11.155], [9.626, 0.775, 8.653], [10.708, 4.489, 4.669], [5.804, 1.329, 11.036], [2.114, 5.224, 9.45], [0.664, 8.332, 7.958], [7.749, 7.176, 11.512], [1.822, 9.331, 5.221], [11.559, 5.943, 7.306], [2.375, 10.134, 0.569], [6.266, 5.818, 2.521], [9.816, 9.844, 3.595], [10.014, 7.46, 9.6], [0.603, 0.406, 3.612], [6.922, 7.042, 5.362], [11.06, 11.064, 6.3], [8.763, 6.972, 2.893], [11.181, 8.046, 4.869], [7.086, 2.845, 8.927], [0.492, 0.799, 9.55], [5.264, 2.869, 2.135]], "Pb": [[7.88, 5.392, 4.234], [10.197, 5.034, 1.088], [2.92, 8.707, 8.861], [3.469, 0.037, 5.42], [2.937, 8.635, 3.343], [2.486, 3.361, 6.508], [3.559, 0.887, 8.707], [8.059, 7.206, 7.383], [1.071, 3.371, 10.254], [8.332, 0.257, 6.329], [6.192, 3.146, 6.806], [7.983, 2.332, 1.784], [10.326, 9.442, 8.065], [8.249, 4.567, 9.627]], "Zr": [[4.176, 4.928, 9.491], [8.086, 10.754, 2.896], [7.008, 7.619, 1.786], [0.205, 6.619, 9.361], [1.839, 0.068, 1.853], [11.441, 1.187, 7.641], [7.504, 1.123, 9.923], [10.556, 7.921, 2.85], [0.488, 9.421, 0.279], [4.427, 2.567, 0.247], [1.04, 4.735, 3.54], [8.931, 8.885, 10.981], [1.12, 7.385, 6.153], [11.016, 2.139, 3.947], [10.402, 0.418, 10.642], [0.049, 10.208, 4.568], [10.548, 4.247, 6.657], [5.972, 7.529, 10.305], [6.251, 9.129, 5.14], [4.739, 4.593, 2.925], [6.181, 9.846, 8.181], [4.723, 6.522, 6.25]]}}, "structure_relaxed_by_dft": {"cubic_cell_side_angstrom": 11.553, "positions_angstrom": {"Ba": [[2.729, 6.586, 0.557], [5.058, 10.546, 0.806]], "O": [[1.406, 2.944, 4.492], [5.75, 7.658, 7.659], [8.456, 10.917, 10.63], [0.072, 3.218, 8.095], [9.279, 1.132, 3.336], [5.002, 10.172, 6.513], [4.375, 1.894, 6.832], [4.877, 4.837, 4.854], [4.525, 8.028, 4.861], [0.629, 9.334, 2.487], [11.4, 5.262, 10.849], [7.53, 8.648, 9.364], [1.774, 5.882, 4.961], [8.714, 4.648, 7.28], [2.883, 1.461, 0.928], [10.471, 2.191, 5.975], [2.815, 4.867, 2.493], [6.76, 0.179, 8.271], [2.996, 7.139, 7.048], [0.122, 6.244, 2.371], [7.011, 11.038, 4.584], [7.133, 0.408, 1.666], [4.775, 4.78, 7.52], [6.241, 5.591, 9.671], [0.013, 11.447, 0.716], [3.295, 10.811, 3.015], [8.136, 9.349, 1.265], [10.46, 8.188, 0.78], [10.757, 9.924, 10.28], [1.876, 1.079, 7.095], [6.475, 9.137, 3.079], [1.249, 7.945, 10.534], [3.626, 2.857, 9.748], [4.328, 4.564, 0.036], [5.292, 7.871, 0.673], [5.136, 9.507, 9.856], [7.669, 9.473, 6.658], [11.32, 3.337, 2.327], [4.002, 6.954, 9.891], [9.029, 1.948, 11.133], [9.629, 0.742, 8.621], [10.666, 4.463, 4.649], [5.748, 1.304, 11.006], [2.098, 5.229, 9.394], [0.666, 8.314, 7.935], [7.732, 7.158, 11.489], [1.813, 9.307, 5.214], [11.513, 5.936, 7.285], [2.37, 10.099, 0.556], [6.256, 5.799, 2.515], [9.786, 9.813, 3.61], [9.987, 7.438, 9.581], [0.597, 0.409, 3.605], [6.884, 7.039, 5.356], [11.028, 11.047, 6.285], [8.747, 6.939, 2.9], [11.168, 8.023, 4.848], [7.067, 2.836, 8.942], [0.509, 0.833, 9.544], [5.275, 2.851, 2.105]], "Pb": [[7.843, 5.362, 4.238], [10.151, 5.034, 1.088], [2.914, 8.716, 8.828], [3.468, 0.054, 5.424], [2.933, 8.605, 3.342], [2.5, 3.387, 6.512], [3.579, 0.868, 8.693], [8.058, 7.185, 7.393], [1.078, 3.359, 10.244], [8.324, 0.3, 6.318], [6.217, 3.138, 6.802], [7.963, 2.35, 1.793], [10.291, 9.422, 8.024], [8.241, 4.558, 9.641]], "Zr": [[4.155, 4.929, 9.467], [8.075, 10.749, 2.886], [6.999, 7.601, 1.786], [0.211, 6.597, 9.337], [1.816, 0.057, 1.856], [11.438, 1.185, 7.622], [7.466, 1.106, 9.937], [10.528, 7.914, 2.839], [0.49, 9.4, 0.256], [4.39, 2.561, 0.241], [1.041, 4.726, 3.517], [8.918, 8.855, 10.95], [1.122, 7.358, 6.138], [10.992, 2.144, 3.945], [10.385, 0.426, 10.613], [0.049, 10.189, 4.556], [10.518, 4.239, 6.641], [5.957, 7.515, 10.283], [6.246, 9.129, 5.119], [4.732, 4.571, 2.905], [6.17, 9.832, 8.165], [4.726, 6.513, 6.235]]}}, "run_times": ["melt and quench on the learned potential PET-MAD-S 1.6 (with VASP's single points, to correct its pressure), 6 runs (98 atoms): 7,021 to 8,003 s each on 4 vCPUs (Intel Xeon).", "r²SCAN+rVV10 relaxation in VASP, 6 runs (98 atoms): 350 to 2,526 s each on 16 vCPUs (AMD EPYC, Intel Xeon).", "r²SCAN response to a field in VASP, 4 runs (98 atoms): 1,719 to 8,062 s each on 16 vCPUs (AMD EPYC, Intel Xeon).", "r²SCAN response to a field in VASP (again, by damped steps, as the Born charges had missed their sum rule), 3 runs (98 atoms): 2,583 to 5,744 s each on 16 vCPUs (AMD EPYC, Intel Xeon).", "r²SCAN+rVV10 force constants in VASP, 4 runs (98 atoms): 762 to 1,137 s each on 16 vCPUs (AMD EPYC).", "r²SCAN+rVV10 elastic constants in VASP, 6 runs (98 atoms): 1,183 to 2,705 s each on 16 vCPUs (AMD EPYC, Intel Xeon).", "HSE06 levels in VASP, 4 runs (98 atoms): 408 to 468 s each on 16 vCPUs (AMD EPYC, Intel Xeon).", "r²SCAN optical spectrum in VASP, 4 runs (98 atoms): 883 to 1,866 s each on 16 vCPUs (AMD EPYC, Intel Xeon).", "r²SCAN response to a field in VASP (again, by damped steps, as the Born charges had missed their sum rule), with no result: 5,005 s on 16 vCPUs (AMD EPYC)."]}